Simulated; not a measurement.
{"formula": "RbCuPu2Se4", "space_group": "Cmcm", "property": "orbital make-up of the electronic states", "method": {"name": "r²SCAN+rVV10, with Löwdin's projections of the states", "program": "our DFT code", "known_error": "In our tests on 61 crystals, our DFT code and VASP agreed within 0.05 eV on a centre and 1 point on a share nine times in ten, but another choice of orbitals often changes a share by 10 to 60% of itself, and typically moves a centre by 0.1 eV, or by 0.3 for an early metal's d and 0.7 for a metal's p."}, "notes": ["Our DFT code projects the states on free atoms' orbitals, made orthogonal by Löwdin's method, and our own script averages over energy, so counts and shares are approximate.", "A shell's centre is the mean energy of the middle 80% of its filled states, over all its element's atoms, and its marks are the means around their 10% and 90% points. Its count includes its share of the bonds, so a formally empty shell has one too.", "Energies are from the valence-band top, and states are counted down to −12 eV, or −17 for Rb 4p, Pu 6d and Se 4p. A shell may have gaps between its marks, so its centre is a mean and needn't be a level. Weight in a distant band can pull a mark far out, and the centre too.", "In reality the 5f states of Pu are much changed by spin–orbit coupling and by correlation, which are left out, so their figures are only a rough guide.", "The shares of the highest filled and the lowest empty state are means over any states that are degenerate with them. Those within 0.3 eV can differ, since a flatter band nearby can outweigh that state.", "The rest of the states lies in shells that aren't named, such as most elements' outer s, or in no orbital, as between the atoms. Most metals' empty p shells aren't projected on, so their neighbours' counts and shares take in part of that weight.", "The d shell of Pu is wide enough to take in part of the neighbours' states, so its weight in the filled states can be too high.", "These states are calculated without spin–orbit coupling, which would split Rb 4p and Se 4p.", "The remaining notes are on the crystal's structure and ground state.", "A partly filled 5f shell has several states in r²SCAN, and a calculation can end in one that is up to 0.1 eV per atom above the lowest, with another gap and another ranking of the magnetic orders.", "r²SCAN puts the filled 5f levels of plutonium too high and the empty ones too low, so the real gap may be much wider than r²SCAN's.", "r²SCAN+rVV10 can choose the wrong magnetic order, or give one to a crystal that really has none."], "caution": "The crystal's structure or ground state is in some doubt; see the notes after the results.", "values": {"filled_shells": {"Rb 4p": {"electrons_per_atom": 6.0, "centre_eV": -11.19, "lower_mark_eV": -11.3, "upper_mark_eV": -11.1}, "Cu 3d": {"electrons_per_atom": 9.7, "centre_eV": -2.25, "lower_mark_eV": -3.7, "upper_mark_eV": -1.1}, "Pu 6d": {"electrons_per_atom": 2.1, "centre_eV": null, "lower_mark_eV": null, "upper_mark_eV": -1.6}, "Pu 5f": {"electrons_per_atom": 5.3, "centre_eV": -0.89, "lower_mark_eV": -2.1, "upper_mark_eV": -0.3}, "Se 4p": {"electrons_per_atom": 4.6, "centre_eV": -3.0, "lower_mark_eV": -4.5, "upper_mark_eV": -1.3}}, "shares_within_0.3_eV_of_the_valence_band_top_percent": {"Pu 5f": 78, "Se 4p": 14, "Cu 3d": 4, "Pu 6d": 2, "the rest": 1}, "shares_within_0.3_eV_of_the_conduction_band_bottom_percent": {"Pu 5f": 87, "Se 4p": 5, "Pu 6d": 5, "Cu 3d": 1, "the rest": 2}, "shares_of_the_highest_filled_state_percent": {"Pu 5f": 52, "Se 4p": 33, "Cu 3d": 10, "Pu 6d": 3, "the rest": 2}, "shares_of_the_lowest_empty_state_percent": {"Pu 5f": 63, "Pu 6d": 28, "Se 4p": 4, "Cu 3d": 2, "the rest": 3}}, "structure": {"cell": {"a": 4.168, "b": 14.552, "c": 14.318}, "sites": [["Rb", "4c", 0, 0.1088, 0.25], ["Cu", "4c", 0, 0.8389, 0.25], ["Pu", "8f", 0, 0.3671, 0.0604], ["Se", "4a", 0, 0, 0], ["Se", "4c", 0, 0.4303, 0.25], ["Se", "8f", 0, 0.2606, 0.613]], "relaxed_in": "r²SCAN+rVV10", "starting_structure": "a calculated one from the Alexandria database"}, "ground_state": {"method": "r²SCAN+rVV10", "program": "our DFT code", "energy_above_hull_meV_per_atom": 0, "magnetic_order": "antiferromagnetic"}, "notes_on_the_results": {"notes": ["Part of Pu 6d lies far down, among the s bands, which pull its lower mark down to −13.1 eV, and can pull its centre too, which comes out at −4.64 eV, so neither is given as a value.", "The highest energy at which Rb 4p holds most of the states is −11.04 eV, and the next band begins 5.70 eV above that.", "The remaining notes are on the crystal's structure and ground state.", "The ground state's moments on plutonium are the spins alone, without the orbital moments that spin–orbit coupling brings. The real moments on plutonium, and their order, may be quite different, or they may vanish.", "The ground state's band edges weren't searched for again with spin–orbit coupling, so its gap with that may be too wide."]}, "run_times": {"this_property": ["Our DFT code, r²SCAN+rVV10 single point with density of states (32 atoms, 63 k-points, 208-point k-mesh for the density of states, spin-polarised): 6.5 min on 16 vCPUs (Intel Xeon)."]}}